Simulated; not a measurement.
{"formula": "Ca2ZnAl", "space_group": "P4/mmm", "property": "relaxed structure and formation energy", "method": {"name": "r²SCAN", "program": "dft", "known_error": "On alloys and other crystals with few anions or none in our tests, it missed measured formation enthalpies by 0.05 eV per atom and volumes by 1.5% on average. Its competing phases and elements may have used any of our builds. Put on one zero, their energies agreed within 0.13 meV per atom in nine of ten, but about one magnetic run in fifty ended in another state."}, "notes": ["A learned potential took the relaxation's first steps, and DFT finished it. No distortion of lower symmetry was looked for, except any that an order of spins or orbitals brings, so the crystal may be unstable against one.", "The hull is built from a list of measured and predicted phases of these elements, in the same method. Most of those were relaxed by a learned potential and then loosely by DFT, which in a few left the potential's cell as it was.", "The states at the Fermi level are averaged over about 0.1 eV.", "The formation energy is relative to fcc Ca, hcp Zn and fcc Al."], "structure": {"cell": {"a": 3.626, "c": 7.612}, "sites": [["Ca", "2g", 0, 0, 0.2406], ["Zn", "1c", 0.5, 0.5, 0], ["Al", "1d", 0.5, 0.5, 0.5]], "relaxed_in": "r²SCAN", "before_relaxation": {"source": "a calculated one from the Alexandria database", "space_group": "P4/mmm", "cell": {"a": 3.699, "c": 7.419}, "sites": [["Ca", "2g", 0, 0, 0.2459], ["Zn", "1c", 0.5, 0.5, 0], ["Al", "1d", 0.5, 0.5, 0.5]]}}, "values": {"formation_energy_eV_per_atom": -0.22, "energy_above_hull_meV_per_atom": 65, "cohesive_energy_eV_per_atom": 2.53, "band_gap_eV": 0.0, "states_at_fermi_level_per_eV_per_atom": 0.53, "unenhanced_sommerfeld_coefficient_mJ_per_K2_per_mol_of_atoms": 1.26, "density_g_per_cm3": 2.86, "volume_Å3_per_atom": 25.02, "magnetic_order": "none", "dimensions_of_bonding": 3, "is_polar": false, "nearest_neighbours_Å": {"Ca–Zn": 3.15, "Ca–Al": 3.24}, "neighbours": {"Ca": "4 Zn at 3.15 Å, 4 Al at 3.24 Å and 5 Ca (4 at 3.63 and 1 at 3.66 Å)", "Zn": "8 Ca at 3.15 Å [cube]", "Al": "8 Ca at 3.24 Å"}, "shortest_distances_of_other_pairs_Å": {"Zn–Zn": 3.63, "Al–Al": 3.63, "Zn–Al": 3.81}, "lowest_mixture_of_other_formulas": [{"formula": "Ca2Zn2Al", "space_group": "Immm", "share_of_atoms": 0.625, "formation_energy_eV_per_atom": -0.328, "structure_is_by_analogy": true}, {"formula": "Ca8Al3", "space_group": "P-1", "share_of_atoms": 0.295, "formation_energy_eV_per_atom": -0.185, "structure_is_from": "the Materials Project"}, {"formula": "Ca4Al5", "space_group": "P6_3/mmc", "share_of_atoms": 0.08, "formation_energy_eV_per_atom": -0.315, "structure_is_by_analogy": true}], "energy_above_that_mixture_meV_per_atom": 65}, "notes_on_the_results": {"notes": ["Another structure of this formula, one from Alexandria in space group Amm2, lies 22 meV per atom below the crystal. That structure has a formation energy of −0.242 eV per atom and 26.6 Å³ per atom, and is listed with 4 atoms in its primitive cell. On its own mesh of k-points, that structure's gap is zero in r²SCAN.", "No lower state came from starting with parallel or opposed spins."]}, "run_times": {"relaxation_and_ground_state": ["The learned potential PET-MAD, first guess at the structure, which DFT may not use (4 atoms): 10 s on 4 vCPUs (AMD EPYC).", "r²SCAN single point, 11 runs: from 3 s (4 atoms, 294 k-points, light settings) to 25 s (8 atoms, 192 k-points, spin-polarised, light settings) on 4 vCPUs, summing to 2.0 min.", "r²SCAN relaxation (4 atoms, 384 k-points, 4 steps): 13 s on 4 vCPUs (Intel Xeon).", "r²SCAN relaxation (4 atoms, 1,944 k-points, 6 steps): 16 s on 16 vCPUs (Intel Xeon).", "r²SCAN single point with band energies (4 atoms, 432 k-points, bands at 205 k-points): 11 s on 4 vCPUs (Intel Xeon).", "Together these used 15 vCPU-minutes."]}}